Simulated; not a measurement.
{"formula": "C10H22Cl6Ga2Se2", "space_group": "P-1", "property": "band gap under pressure", "method": {"name": "r²SCAN+rVV10, from cells of slightly less and more volume with the shape and atoms relaxed, at 0 K", "program": "dft", "known_error": "In our tests of r²SCAN on nine mostly stiff crystals without moments, the gap's dE/d ln V was on average 1.0 eV from the measured one and its dE/dP 7 meV per GPa, though a soft crystal's error per GPa can be many times that."}, "notes": ["Its molecules, chains or layers are only weakly bound to one another, so the modulus, and any slope per GPa, is rough.", "The remaining notes are on the crystal's structure and ground state.", "In a crystal of molecules, the gap in r²SCAN+rVV10 was typically 35 to 45% narrower than by G₀W₀ in our tests."], "caution": "Some of these results are doubtful; see the notes after them.", "structure": {"cell": {"a": 6.145, "b": 7.131, "c": 12.81, "alpha": 86, "beta": 85.42, "gamma": 66.68}, "sites": [["Ga", "2i", 0.2478, 0.4724, 0.1949], ["C", "2i", 0.3087, 0.951, 0.35], ["C", "2i", 0.3065, 0.7907, 0.5315], ["C", "2i", 0.4574, 0.8005, 0.4329], ["C", "2i", 0.4603, 0.9687, 0.2535], ["C", "2i", 0.4875, 0.0961, 0.0257], ["H", "2i", 0.173, 0.8998, 0.3281], ["H", "2i", 0.1738, 0.732, 0.5154], ["H", "2i", 0.212, 0.9423, 0.5633], ["H", "2i", 0.2147, 0.1012, 0.3833], ["H", "2i", 0.3489, 0.9136, 0.9426], ["H", "2i", 0.4156, 0.6906, 0.5921], ["H", "2i", 0.3997, 0.1549, 0.5481], ["H", "2i", 0.4145, 0.9635, 0.7319], ["H", "2i", 0.4183, 0.2325, 0.9743], ["H", "2i", 0.4443, 0.1776, 0.783], ["H", "2i", 0.4556, 0.3509, 0.5996], ["Se", "2i", 0.2501, 0.1439, 0.1452], ["Cl", "2i", 0.0569, 0.7115, 0.0821], ["Cl", "2i", 0.0802, 0.5254, 0.3507], ["Cl", "2i", 0.381, 0.5687, 0.814]], "relaxed_in": "r²SCAN+rVV10", "starting_structure": "a measured one from the Crystallography Open Database"}, "values": {"gap_slope_with_pressure_meV_per_GPa": -80.3, "gap_slope_with_log_volume_eV": 0.87, "least_direct_gap_slope_with_log_volume_eV": 0.86, "hydrostatic_bulk_modulus_GPa": 10.9}, "ground_state": {"method": "r²SCAN+rVV10", "program": "dft", "energy_above_hull_meV_per_atom": 22, "band_gap_eV": 4.73, "magnetic_order": "none"}, "notes_on_the_results": {"notes": ["With 2% less and more volume (steps of 0.02 in ln V), and the shape and atoms relaxed, the pressure changes by +0.24 and −0.20 GPa, which is a bulk modulus of 10.9 GPa. Each 1% of volume changes a by 0.62%, b by 0.30% and c by 0.25%, and the angles too.", "The r²SCAN+rVV10 gap changes by −17 meV when squeezed and by +17 meV when stretched, so dE/d ln V is 0.87 eV and dE/dP is −80.3 meV per GPa.", "The least direct gap changes by −17 meV when squeezed and by +17 meV when stretched, so its dE/d ln V is 0.86 eV and its dE/dP is −79.1 meV per GPa.", "A slope of under 1 eV in the volume is within the method's error, so even its sign is unsure."]}, "run_times": {"this_property": ["r²SCAN+rVV10 relaxation in a fixed cell, 11 runs (42 atoms, 90 k-points): from 11 s (1 step) to 1.7 min (4 steps) on 16 vCPUs, summing to 12 min.", "r²SCAN+rVV10 single point with band energies, 3 runs (42 atoms, 24 k-points, bands at 63 k-points): 21 to 36 s each on 16 vCPUs (Intel Xeon), summing to 79 s.", "Together these used 3.6 vCPU-hours."]}}